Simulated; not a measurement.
{"film": "amorphous La₂Hf₂O₇", "guest": "K", "method": "Plane-wave PAW DFT in our DFT code, at Γ, in fixed periodic cells with one added atom of the guest. Many starts were proposed by a learned potential, and r²SCAN found every structure here, with a cutoff of 330 eV, coarse grids and a held total spin. Energies are single points at those structures, with a free spin and the program's search for lower electronic states, in r²SCAN, r²SCAN+rVV10 and PBEsol at 570 eV, and in HSE06 and DD-PBE0 at 510 eV. (The cutoffs are smooth, and the program's warnings quote their upper ends, 10% higher.) Another method may prefer another site, spin or path than r²SCAN's. DD-PBE0 is PBE0 with 1/ε∞ of exact exchange, here 0.24. A full shell with a wide gap was tested for a magnetic state only in r²SCAN. There is no spin–orbit coupling, and no thermal or zero-point term. A cell's highest filled and lowest empty Kohn–Sham levels are given where they lie at the guest, shifted for its images, which can put them outside the gap.", "cells": "The film is modelled by 6 periodic cells, with no surface, which were chosen from 8 for a low energy and a wide gap. First the learned potential PET-MAD-S 1.6 quenched them from the melt at a median rate of about 80 K/ps, with springs to keep hot anions from pairing. r²SCAN, in an earlier build of our DFT code, then aged each by keeping whichever of over 100 local disturbances lowered it, and r²SCAN+rVV10 relaxed it to zero stress. This record uses 2 of them.", "check_against_measurements": "We found no measured energy of solution or charge level to check these against. Ten ions' bonds in silica, two silicate glasses and As₂Se₃ were a mean of 3.7% from those in X-ray absorption, and mostly too long, which missed our mark of 3%. The measured ions have compensating charges nearby, which these lack, and six are in a glass of another composition.", "known_errors": "Cells scatter by a median 0.14 eV, and in 10 trials another seed's first search moved the stablest energy by a mean of 0.15 eV (each about 6% of a typical one), and at worst by 0.65 eV. In cells four times as large, 9 energies at charge +1 moved by a mean of 0.02 eV (about 1%), 16 at +2 by 0.10 eV (2%), and 10 at higher charges by 0.25 eV (5%), and at worst by 0.53 eV. About a tenth of charged sites have a potential that is centred away from the guest, and can be further off. VASP's r²SCAN, at the same structures, differed from 21 energies of solution by a mean of 0.04 eV (1.5%). A search twice as hard found a site over 0.1 eV lower for 16 of 81 charges, and ended that much higher for 3. Real films have rarer and deeper sites, and other defects, than a few small cells do, and their density may differ.", "film_alone": {"atoms_in_a_cell": {"Hf": 20, "La": 20, "O": 70}, "density_g_per_cm3": 7.73, "r²SCAN_permittivity_at_Γ_as_a_median_of_three_cells": {"static": 21.91, "optical": 4.13}, "gap_at_Γ_eV": {"r²SCAN": 4.1, "r²SCAN+rVV10": 4.03, "PBEsol": 3.6, "HSE06": 5.19, "DD-PBE0": 5.84}}, "definitions": "An energy of solution is that of moving one atom from its own crystal (bcc K, relaxed in each semilocal method on a dense mesh), or from the vacuum, to the lowest site found in a cell. Any electrons go to or from the middle of that method's gap. A real contact sets another Fermi level, and each eV higher adds the charge × 1 eV, so a negative energy needn't mean that the metal dissolves. A charge is the whole cell's, and needn't be the guest's oxidation state. Its images are corrected by Kumagai and Oba's scheme. Charges from 0 to +1 were tried. A learned potential relaxed over 100 starts in a cell, in its voids and its bonds, and at each charge r²SCAN relaxed the lowest few and some others. The guest replaces no atom, so a slow reaction with the film could end lower. A charge has values only if r²SCAN leaves no loose electron, hole or spin in the film in at least half of the cells, though the film's own bonds may take up or give a pair of electrons. A level under 0 or over the gap lies in a band. Two of the film's atoms count as bonded up to 0.33 Å over their covalent radii's sum, unless both are Si, Ge, B or P and they share two or more N, O or C neighbours. A bond is listed as broken or made only if their distance also changes by over 0.5 Å, and a metal's contacts with metals, Si or Ge aren't listed.", "stablest_charge_at_mid-gap": {"r²SCAN": "+1", "r²SCAN+rVV10": "+1", "PBEsol": "+1", "HSE06": "+1", "DD-PBE0": "+1"}, "its_mean_energy_of_solution_eV": {"from_its_crystal": {"r²SCAN+rVV10": -1.0, "PBEsol": -0.75}, "from_the_free_atom": {"r²SCAN+rVV10": -1.91, "PBEsol": -1.68, "HSE06": -1.39, "DD-PBE0": -1.41}}, "references'_moments_μB": {"the_free_atom": 1.0}, "methods_agree_on": {"the_sign_from_its_crystal": true, "the_sign_from_the_free_atom": true}, "by_charge": {"+1": {"mean_from_its_crystal_eV": {"r²SCAN+rVV10": -1.0, "PBEsol": -0.75}, "mean_from_the_free_atom_eV": {"r²SCAN+rVV10": -1.91, "PBEsol": -1.68, "HSE06": -1.39, "DD-PBE0": -1.41}, "r²SCAN_lowest_sites": {"cell 1": {"from_its_crystal_eV": -0.94, "charge_correction_in_that_eV": 0.1, "film's_bonds_changed": {"broken": {"Hf–O": 1, "La–O": 8}, "made": {"Hf–O": 1, "La–O": 5}}, "neighbours_Å": "O 2.59, O 2.63, O 2.65, O 2.66, O 2.68, O 2.74, La 3.20", "guest's_Bader_charge_e": 0.8, "cell's_moment_μB": 0, "atoms_within_3.6_Å_of_the_guest_xyz": "O 0.39 2.33 -1.07; O -2.03 0.40 -1.64; O 2.59 0.44 -0.30; O -2.07 -1.46 0.79; O 1.12 0.93 2.25; O -1.91 1.72 0.97; Hf -3.07 0.14 -0.03; La 0.51 -2.94 -1.16; Hf 2.77 -0.01 1.70; La 0.50 3.07 1.31; Hf 2.34 2.13 -1.50; O 2.45 -1.93 1.79"}, "cell 2": {"charge_correction_in_that_eV": 0.09, "film's_bonds_changed": {"broken": {"La–O": 2}, "made": {"La–O": 1}}, "neighbours_Å": "O 2.40, O 2.42, O 2.51, O 2.58, O 2.84, O 2.84, La 3.24", "guest's_Bader_charge_e": 0.79, "cell's_moment_μB": 0, "atoms_within_3.6_Å_of_the_guest_xyz": "O -1.59 0.65 1.68; O 0.09 -1.95 -1.43; O 1.02 2.27 -0.27; O 1.60 -0.82 1.85; O 1.61 0.42 -2.30; O -2.75 0.22 -0.67; La 2.64 1.27 1.15; La -1.52 1.05 -2.66; La -2.68 -1.44 1.30; O -0.76 -2.44 2.14; La 2.22 -2.50 0.02; Hf -2.69 1.95 0.65; O -1.79 2.84 -0.97; Hf 1.15 -1.45 -3.02; O 3.54 -0.50 -0.12"}}}}, "charges_with_no_value": {"0": "In r²SCAN an electron lies in the film, away from the guest, in most or all of the cells."}, "run_times": ["the guest's starting places, by geometry alone, 2 runs: 6 to 7 s each on 4 vCPUs (AMD EPYC 9755).", "relaxations with a learned potential, and not DFT, 8 runs (111 atoms): 6 to 17 s each on one shared H100.", "relaxations at each charge, in r²SCAN at the searches' cutoff, in our DFT code, 2 runs (111 atoms): 44 to 48 s each on one H100.", "single points in r²SCAN, then r²SCAN+rVV10, then PBEsol, with the search for lower states, in our DFT code, 4 runs (110 to 111 atoms): 293 to 515 s each on 8 vCPUs (AMD EPYC 9755, Intel Xeon).", "single points in HSE06, then DD-PBE0, with the search for lower states, in our DFT code, 4 runs (110 to 111 atoms): 18 to 24 s each on one H100.", "relaxations of the film with the guest taken out, in r²SCAN at the searches' cutoff, in our DFT code, 2 runs (110 atoms): 254 to 288 s each on 4 vCPUs (AMD EPYC 9755).", "single points in r²SCAN, with the search for lower states, in our DFT code (110 atoms): 152 s on 8 vCPUs (AMD EPYC 9755).", "the free atom in r²SCAN, in our DFT code (1 atoms): 40 s on 8 vCPUs (AMD EPYC).", "the free atom in r²SCAN+rVV10, in our DFT code (1 atoms): 37 s on 8 vCPUs (AMD EPYC).", "the free atom in PBEsol, in our DFT code (1 atoms): 19 s on 8 vCPUs (AMD EPYC).", "the free atom in HSE06, in our DFT code (1 atoms): 25 s on 8 vCPUs (AMD EPYC).", "the free atom in DD-PBE0, in our DFT code (1 atoms): 29 s on 8 vCPUs (AMD EPYC).", "the guest's own crystal, relaxed in r²SCAN, in our DFT code (1 atoms): 12 s on 8 vCPUs (AMD EPYC).", "the guest's own crystal, relaxed in r²SCAN+rVV10, in our DFT code (1 atoms): 15 s on 8 vCPUs (AMD EPYC).", "the guest's own crystal, relaxed in PBEsol, in our DFT code (1 atoms): 11 s on 8 vCPUs (AMD EPYC)."]}